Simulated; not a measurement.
{"formula": "PrSbTe", "space_group": "P4/nmm", "property": "surface energy and work function", "of": {"face": "(1 0 1)", "termination": "Te, with Sb at 0.49 Å beneath it as cut"}, "method": {"name": "r²SCAN+rVV10 on a slab", "program": "our DFT code", "known_error": "In our r²SCAN tests, work functions were 0.2 eV too low on average and up to 0.7 (37 faces of 16 crystals), and five elements' mean surface energies within 21% of measurement; compounds' are untested."}, "notes": ["The surface stress is rough: in our test on one face of a metal, it went from 0.8 to 1.9 N/m with the mesh and the thickness.", "The cut breaks 8.7 Pr–Te (3.22 Å), 4.4 Pr–Sb (3.43 Å) and 4.4 Sb–Sb (3.07 Å) bonds per nm², for the two new faces together.", "The slab is bare and stoichiometric. A learned potential (PET-OMat) chose its cut and starting positions, from which r²SCAN+rVV10 relaxed it. A reconstruction may have been missed, and no other thickness was tried.", "The values leave out spin–orbit coupling.", "The remaining notes are on the crystal's structure and ground state.", "Pr is calculated as trivalent, with its 4f electrons held in the core, so their moment and levels are left out. Its PAW file is pslibrary's, regenerated with an added f projector that was set by agreement with VASP.", "The ground state's values with spin–orbit coupling are our DFT code's without it, plus the changes that VASP finds in r²SCAN, since our DFT code can't add it with our PAW files that hold 4f electrons in the core."], "caution": "Some of these results are doubtful; see the notes after them.", "structure": {"origin_choice": 2, "cell": {"a": 4.341, "c": 9.627}, "sites": [["Pr", "2c", 0.25, 0.25, 0.2758], ["Sb", "2a", 0.75, 0.25, 0], ["Te", "2c", 0.25, 0.25, 0.6233]], "relaxed_in": "r²SCAN+rVV10", "starting_structure": "a calculated one from the Materials Project", "slab": {"atoms": 24, "thickness_A": 15.8, "surface_cell": {"a": 4.34, "b": 10.56, "gamma": 90.0}}}, "values": {"surface_energy_J_per_m2": 0.81, "work_function_eV": null, "tensile_surface_stress_averaged_over_directions_N_per_m": 1.3, "outer_atoms_move_out_from_slab_middle_A": {"Te": 0.12}}, "ground_state": {"method": "r²SCAN+rVV10", "program": "our DFT code", "energy_above_hull_meV_per_atom": 0, "magnetic_order_without_4f_moments": "none"}, "notes_on_the_results": {"notes": ["The crystal has next to no gap, but the slab has one of 0.21 eV, and its Fermi level is taken at the middle of that. So its levels are unreliable, and aren't given as values."]}, "run_times": {"this_property": ["The learned potential PET-OMat, first guess at the structure, which DFT may not use (6 atoms): 9 s on 4 vCPUs (AMD EPYC).", "The learned potential PET-OMat, screening and relaxations of candidate slabs, 3 runs (at most 128 atoms): from 36 s (1 face) to 1.7 min (12 faces) on 16 vCPUs (AMD EPYC), summing to 2.9 min.", "Our DFT code, r²SCAN+rVV10 relaxation in a fixed cell, 4 runs (cell with vacuum): from 17 s (12 atoms, 81 k-points, 6 steps) to 2.5 min (48 atoms, 20 k-points, 6 steps) on 16 vCPUs (AMD EPYC), summing to 4.8 min.", "Our DFT code, r²SCAN+rVV10 single point, 6 runs: from 14 s (12 atoms, 169 k-points, cell with vacuum) to 2.4 min (48 atoms, 42 k-points, cell with vacuum) on 16 vCPUs (AMD EPYC), summing to 4.8 min.", "Our DFT code, r²SCAN+rVV10 single point, 2 runs (6 atoms): 17 s (1,183 k-points) and 29 s (1,170 k-points) on 4 vCPUs (AMD EPYC).", "Our DFT code, r²SCAN+rVV10 single point with band energies, 2 runs (24 atoms, 78 k-points, bands at 21 k-points, cell with vacuum): 54 to 71 s each on 16 vCPUs (AMD EPYC).", "Together these used 4.0 vCPU-hours.", "These runs were for 4 cuts of its faces together."]}}